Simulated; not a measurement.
{"formula": "WFeSi", "space_group": "Pnma", "property": "orbital make-up of the electronic states", "method": {"name": "r²SCAN, with Löwdin's projections of the states", "program": "our DFT code", "known_error": "In our tests on 61 crystals, our DFT code and VASP agreed within 0.05 eV on a centre and 1 point on a share nine times in ten, but another choice of orbitals often changes a share by 10 to 60% of itself, and typically moves a centre by 0.1 eV, or by 0.3 for an early metal's d and 0.7 for a metal's p."}, "notes": ["Our DFT code projects the states on free atoms' orbitals, made orthogonal by Löwdin's method, and our own script averages over energy, so counts and shares are approximate.", "A shell's centre is the mean energy of the middle 80% of its filled states, over all its element's atoms, and its marks are the means around their 10% and 90% points. Its count includes its share of the bonds, so a formally empty shell has one too.", "Energies are from the Fermi level, and states are counted down to −12 eV, or −17 for W 5d and Si 3p. A shell may have gaps between its marks, so its centre is a mean and needn't be a level. Weight in a distant band can pull a mark far out, and the centre too.", "Densities of states are of both spins, and are converged to about 5%, except beside narrow peaks and in dips. Those at the Fermi level are averaged over about 0.1 eV, so beside a steep edge they take in its tail.", "The rest of the states lies in shells that aren't named, such as most elements' outer s, or in no orbital, as between the atoms. Most metals' empty p shells aren't projected on, so their neighbours' counts and shares take in part of that weight.", "These states are calculated without spin–orbit coupling, which would split W 5d.", "The remaining notes are on the crystal's structure and ground state.", "r²SCAN puts the magnetic metals Cr, Fe and Co too low in energy beside many of their compounds, so one that has been made can seem unstable, most of all where that element is among its competing phases.", "r²SCAN can give a metal moments that are too large, or that the real one lacks, and can choose the wrong order."], "values": {"filled_shells": {"W 5d": {"electrons_per_atom": 5.2, "centre_eV": -3.4, "lower_mark_eV": -7.0, "upper_mark_eV": -0.8}, "Fe 3d": {"electrons_per_atom": 6.9, "centre_eV": -2.89, "lower_mark_eV": -5.2, "upper_mark_eV": -0.8}, "Si 3p": {"electrons_per_atom": 3.0, "centre_eV": -4.91, "lower_mark_eV": -7.4, "upper_mark_eV": -2.3}}, "states_at_the_fermi_level_per_eV_per_atom": 0.68, "mean_states_per_eV_per_atom_in_ranges_from_the_fermi_level": {"−1.5 to 0 eV": 0.55, "−0.3 to 0 eV": 0.66, "0 to 0.3 eV": 0.56, "0 to 1.5 eV": 0.8}, "shares_at_the_fermi_level_percent": {"Fe 3d": 48, "W 5d": 42, "Si 3p": 5, "the rest": 5}, "states_at_the_fermi_level_per_eV_per_atom_of_its_element": {"W 5d": 0.86, "Fe 3d": 0.97, "Si 3p": 0.1}}, "structure": {"cell": {"a": 6.239, "b": 3.398, "c": 7.278}, "sites": [["W", "4c", 0.0315, 0.25, 0.1635], ["Fe", "4c", 0.1389, 0.25, 0.5625], ["Si", "4c", 0.2679, 0.25, 0.8658]], "relaxed_in": "r²SCAN", "starting_structure": "a calculated one from the Open Quantum Materials Database"}, "ground_state": {"method": "r²SCAN", "program": "our DFT code", "energy_above_hull_meV_per_atom": 94, "magnetic_order": "antiferromagnetic"}, "notes_on_the_results": {"notes": ["Within 1.5 eV of the Fermi level the density of states, per eV and atom and averaged over about 0.1 eV, is highest (1.10) at +0.95 eV. Within 1.5 eV of the Fermi level it is lowest (0.43) at −0.95 eV.", "The remaining notes are on the crystal's structure and ground state.", "The crystal lies 94 meV per atom above another structure of this formula, one from our own calculations in space group Cmcm."]}, "run_times": {"this_property": ["Our DFT code, r²SCAN single point with density of states (12 atoms, 330 k-points, 1,881-point k-mesh for the density of states, spin-polarised): 89 s on 16 vCPUs (AMD EPYC)."]}}